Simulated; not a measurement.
{"material": "amorphous Ti₇₀Al₃₀ oxide", "family": "amorphous high-κ oxides", "design": {"base": "Ti", "second": "Al", "second_percent": 30, "third": null, "third_percent": 0, "fourth": null, "fourth_percent": 0, "nitrogen": 0}, "nominal_atomic_percent": {"Al": 10.53, "O": 64.91, "Ti": 24.56}, "method": "One cell of this glass, which learned potentials quenched from the melt and DFT then relaxed. One cell's values scatter about the glass's. Springs kept the hot anions from pairing. So fast a quench leaves more disorder than a real glass has, and the composition may really crystallise or unmix. VASP then calculated the cells in r²SCAN+rVV10 at one k-point, without spin. A cell counts as relaxed if no force is over 0.15 eV/Å. A learned potential proposes how the ions follow a strain or a field, and directions in which it slides are pinned. That can leave one cell's modulus a fifth too high. The moduli are Voigt's averages, an upper bound. Neighbours are counted within 1.32 times the cation's usual distance to its three nearest anions, and their means are over the cations. The mean bond length averages each kind of bond's median. The formation energy is from the elements' crystals and molecules, whose runs had their own cutoff and k-meshes, with no correction. The electrons' responses are plain r²SCAN's. The spectrum is of independent electrons on a finer mesh, with the empty bands raised by HSE06's shift. Tauc's line is fitted where α is 30,000 to 200,000 per cm, and no gap is given where it ends well below the cells' lowest transitions. The index is at 633 nm, from ε∞ in a finite field, with that spectrum's dispersion.", "check_against_measurements": {"summary": "Against measurements on dense films and bulk glasses of oxides and oxynitrides, this method's mean error, and its root-mean-square error in a change, were: density 1% low and 5% (45 cases); Young's modulus 18% low and 21% (29 cases); index 1% high and 3% (34 cases); dielectric constant κ 3% low and 37% (76 cases); Tauc gap 13% low and 23% (31 cases, and 1 with no value). Over amorphous materials of all sorts, they were 1% high and 2% for 50 bond lengths, and 1% high and 13% for 53 coordination numbers. No formation energy or thermal conductivity was compared.", "properties": {"density": {"bar": "met", "least_change_taken_as_resolved": "12%"}, "Young's modulus": {"bar": "missed, with an error in a change of 21% (23% among films), against a bar of 11% and 64% for predicting no change", "least_change_taken_as_resolved": "26%"}, "refractive index": {"bar": "missed, with an error in a change of 4.1% among films, against a bar of 3.5% and 19% for predicting no change", "least_change_taken_as_resolved": "7%"}, "dielectric constant κ": {"bar": "missed, with an error in a change of 37% (45% among films), against a bar of 15% and 90% for predicting no change", "least_change_taken_as_resolved": "57%"}, "Tauc gap": {"bar": "missed, with an error in a change of 23%, against a bar of 9% and 39% for predicting no change", "least_change_taken_as_resolved": "26%"}, "mean bond length": {"bar": "missed, with an error in a change of 2.7% among films, against a bar of 2% and 22% for predicting no change", "least_change_taken_as_resolved": "4%"}, "mean coordination number": {"bar": "missed, with an error in a change of 13% (15% among films), against a bar of 10% and 69% for predicting no change", "least_change_taken_as_resolved": "17%"}}}, "atoms_in_the_cell": {"Al": 10, "O": 63, "Ti": 24}, "density_g_per_cm3": 3.74, "youngs_modulus_gpa": 140.309, "mean_coordination": 5.382, "mean_bond_length_angstrom": 1.907, "formation_energy_ev_per_atom": -3.272, "static_dielectric_constant": 20.631, "refractive_index": 2.209, "tauc_gap_ev": 4.14, "bulk_modulus_gpa": 119.131, "shear_modulus_gpa": 53.811, "electronic_dielectric_constant": 4.633, "hse06_gap_between_levels_at_gamma_ev": 3.663, "failures": [], "structure_from_the_learned_potential": {"cubic_cell_side_angstrom": 10.237, "positions_angstrom": {"Al": [[5.549, 8.567, 1.601], [10.008, 7.754, 0.466], [3.552, 1.854, 3.985], [2.176, 7.242, 4.622], [4.446, 9.795, 5.386], [3.918, 4.874, 5.803], [1.115, 6.001, 7.154], [7.313, 9.71, 5.85], [4.663, 3.641, 8.204], [4.311, 6.453, 2.767]], "O": [[4.888, 6.065, 6.994], [4.75, 0.495, 3.868], [3.412, 7.28, 8.976], [7.602, 9.871, 3.989], [7.688, 9.486, 7.603], [7.697, 4.856, 2.428], [3.889, 9.311, 7.129], [5.834, 0.626, 6.248], [9.968, 2.755, 3.119], [7.298, 5.712, 5.864], [10.005, 0.219, 3.857], [5.362, 3.6, 6.453], [8.525, 3.435, 5.054], [8.049, 6.932, 3.872], [6.525, 7.269, 8.406], [10.057, 0.403, 8.386], [9.172, 8.143, 2.024], [1.343, 6.782, 0.809], [9.048, 6.152, 0.52], [8.805, 8.51, 5.763], [0.215, 4.05, 1.036], [0.734, 8.188, 4.236], [9.054, 8.361, 9.312], [0.525, 2.494, 6.172], [7.863, 1.869, 2.292], [3.027, 3.906, 7.358], [5.787, 2.607, 0.826], [7.454, 0.64, 9.826], [0.115, 1.133, 0.985], [5.341, 9.28, 9.133], [2.39, 1.65, 8.13], [2.968, 9.975, 9.818], [6.685, 2.12, 4.315], [2.449, 6.102, 5.952], [1.088, 5.108, 8.721], [4.792, 5.769, 4.435], [2.069, 1.234, 3.183], [2.593, 6.349, 3.171], [3.643, 4.02, 9.7], [0.799, 9.896, 6.269], [6.116, 4.372, 8.884], [4.851, 5.3, 1.592], [5.119, 1.916, 8.588], [2.991, 0.896, 5.515], [6.875, 7.825, 0.712], [3.146, 3.371, 4.959], [3.111, 8.734, 4.681], [2.156, 2.156, 0.275], [0.01, 5.467, 3.353], [5.819, 7.461, 2.982], [4.526, 2.672, 2.792], [8.23, 3.455, 0.01], [5.857, 8.433, 5.657], [0.076, 2.9, 8.8], [10.099, 5.458, 6.058], [0.669, 7.62, 7.62], [7.753, 2.543, 7.759], [8.432, 1.037, 5.934], [5.718, 0.008, 1.537], [2.432, 3.908, 2.101], [3.898, 7.92, 1.469], [0.962, 9.076, 0.235], [8.573, 5.356, 8.232]], "Ti": [[2.64, 8.088, 0.154], [9.477, 1.888, 7.398], [4.16, 0.281, 8.535], [2.277, 2.391, 6.347], [8.687, 3.492, 1.817], [4.757, 7.73, 7.836], [6.859, 2.273, 9.564], [6.642, 2.284, 6.097], [8.952, 5.173, 4.81], [8.662, 1.661, 4.071], [7.348, 9.056, 9.289], [6.805, 5.592, 7.745], [5.949, 1.409, 2.581], [1.459, 9.947, 4.665], [4.264, 3.717, 1.254], [1.271, 5.388, 2.144], [1.1, 0.615, 9.818], [1.178, 2.29, 1.972], [6.292, 6.857, 4.796], [9.566, 4.664, 9.508], [7.855, 6.707, 1.888], [9.109, 8.762, 3.85], [1.998, 3.38, 9.051], [9.743, 8.912, 7.375]]}}, "structure_relaxed_by_dft": {"cubic_cell_side_angstrom": 10.252, "positions_angstrom": {"Al": [[5.554, 8.599, 1.629], [10.025, 7.775, 0.472], [3.552, 1.855, 4.0], [2.172, 7.249, 4.626], [4.446, 9.79, 5.402], [3.923, 4.877, 5.811], [1.131, 6.016, 7.175], [7.325, 9.717, 5.857], [4.675, 3.641, 8.211], [4.309, 6.471, 2.777]], "O": [[4.896, 6.068, 6.999], [4.762, 0.505, 3.903], [3.406, 7.28, 8.991], [7.608, 9.904, 3.998], [7.714, 9.49, 7.611], [7.674, 4.883, 2.387], [3.885, 9.287, 7.135], [5.817, 0.596, 6.296], [10.005, 2.72, 3.083], [7.319, 5.722, 5.877], [10.019, 0.215, 3.876], [5.348, 3.605, 6.459], [8.592, 3.462, 4.962], [8.049, 6.934, 3.872], [6.531, 7.273, 8.422], [10.073, 0.4, 8.395], [9.187, 8.144, 2.033], [1.35, 6.8, 0.813], [9.07, 6.172, 0.52], [8.816, 8.53, 5.756], [0.221, 4.058, 1.022], [0.731, 8.19, 4.226], [9.057, 8.392, 9.344], [0.507, 2.434, 6.154], [7.865, 1.907, 2.322], [3.031, 3.911, 7.37], [5.8, 2.63, 0.835], [7.459, 0.657, 9.829], [0.125, 1.112, 0.977], [5.347, 9.292, 9.136], [2.396, 1.666, 8.133], [2.981, 9.993, 9.792], [6.688, 2.131, 4.37], [2.458, 6.115, 5.964], [1.107, 5.109, 8.732], [4.795, 5.77, 4.439], [2.083, 1.229, 3.186], [2.59, 6.354, 3.176], [3.665, 3.996, 9.713], [0.787, 9.877, 6.272], [6.135, 4.366, 8.888], [4.843, 5.318, 1.593], [5.138, 1.923, 8.589], [2.987, 0.894, 5.535], [6.876, 7.861, 0.723], [3.134, 3.377, 4.97], [3.113, 8.739, 4.686], [2.154, 2.155, 0.26], [10.231, 5.449, 3.331], [5.813, 7.483, 3.0], [4.531, 2.675, 2.81], [8.266, 3.46, 0.017], [5.876, 8.441, 5.652], [0.081, 2.915, 8.796], [10.143, 5.445, 6.078], [0.648, 7.618, 7.645], [7.759, 2.559, 7.766], [8.423, 1.052, 5.947], [5.727, 0.029, 1.559], [2.433, 3.919, 2.084], [3.903, 7.949, 1.484], [0.977, 9.08, 0.212], [8.591, 5.372, 8.253]], "Ti": [[2.654, 8.117, 0.154], [9.49, 1.897, 7.433], [4.185, 0.281, 8.512], [2.263, 2.393, 6.35], [8.706, 3.518, 1.839], [4.76, 7.724, 7.861], [6.87, 2.308, 9.595], [6.614, 2.252, 6.153], [8.983, 5.207, 4.824], [8.682, 1.671, 4.091], [7.356, 9.084, 9.317], [6.834, 5.6, 7.762], [5.961, 1.42, 2.62], [1.461, 9.956, 4.673], [4.269, 3.726, 1.269], [1.271, 5.402, 2.134], [1.113, 0.612, 9.815], [1.195, 2.284, 1.962], [6.295, 6.853, 4.808], [9.592, 4.682, 9.534], [7.858, 6.72, 1.887], [9.124, 8.778, 3.856], [2.016, 3.393, 9.06], [9.744, 8.923, 7.388]]}}, "run_times": ["melt and quench on the learned potential PET-MAD-S 1.6 (with VASP's single points, to correct its pressure), 6 runs (97 to 102 atoms): 3,220 to 7,972 s each on 4 vCPUs (AMD EPYC, Intel Xeon).", "r²SCAN+rVV10 relaxation in VASP, 6 runs (97 to 102 atoms): 790 to 5,693 s each on 16 vCPUs (AMD EPYC, Intel Xeon).", "r²SCAN response to a field in VASP, 4 runs (97 atoms): 751 to 1,903 s each on 16 vCPUs (AMD EPYC, Intel Xeon).", "r²SCAN+rVV10 force constants in VASP, 4 runs (97 atoms): 517 to 1,872 s each on 16 vCPUs (Intel Xeon).", "r²SCAN+rVV10 elastic constants in VASP, 6 runs (97 to 102 atoms): 797 to 3,746 s each on 16 vCPUs (AMD EPYC, Intel Xeon).", "HSE06 levels in VASP, 4 runs (97 atoms): 128 to 283 s each on 16 vCPUs (AMD EPYC, Intel Xeon).", "r²SCAN optical spectrum in VASP, 4 runs (97 atoms): 378 to 709 s each on 16 vCPUs (AMD EPYC, Intel Xeon).", "r²SCAN response to a field in VASP (again, by damped steps, as the Born charges had missed their sum rule) (97 atoms): 2,454 s on 16 vCPUs (AMD EPYC)."]}